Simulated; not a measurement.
{"formula": "Fe4Al3B2", "space_group": "P4/mmm", "property": "magnetic moments under pressure", "method": {"name": "r²SCAN, from cells of slightly less and more volume with the shape and atoms relaxed, at 0 K", "program": "dft", "known_error": "In our tests of r²SCAN on three strongly magnetic metals, the net moment's fall with pressure was within 12% of the measured one in two of them, but three times too small in YFe₂, and in 29 crystals whose d ln m/d ln V was 1 or more, another meta-GGA found no magnetic order in half, and typically differed by a factor of two in the rest."}, "notes": ["The remaining notes are on the crystal's structure and ground state.", "r²SCAN puts the magnetic metals Cr, Fe and Co too low in energy beside many of their compounds, so one that has been made can seem unstable, most of all where that element is among its competing phases.", "r²SCAN can give a metal moments that are too large, or that the real one lacks, and can choose the wrong order."], "structure": {"cell": {"a": 8.059, "c": 2.789}, "sites": [["Fe", "4j", 0.3222, 0.3222, 0], ["Fe", "4l", 0.2608, 0, 0], ["Al", "1b", 0, 0, 0.5], ["Al", "1d", 0.5, 0.5, 0.5], ["Al", "4o", 0.1588, 0.5, 0.5], ["B", "4k", 0.1976, 0.1976, 0.5]], "relaxed_in": "r²SCAN", "starting_structure": "a guess, made by putting other elements into another crystal's structure, and relaxing or resizing it with learned potentials"}, "values": {"log_moment_slope_with_log_volume": 4.71, "hydrostatic_bulk_modulus_GPa": 188}, "ground_state": {"method": "r²SCAN", "program": "dft", "energy_above_hull_meV_per_atom": 43, "magnetic_order": "antiferromagnetic"}, "notes_on_the_results": {"notes": ["With 2% less and more volume (steps of 0.02 in ln V), and the shape and atoms relaxed, in the same magnetic order, the pressure changes by +3.95 and −3.57 GPa, which is a bulk modulus of 188 GPa. Each 1% of volume changes a by 0.33% and c by 0.34%.", "The integral of the spin density's size, which is 0.45 μB per atom, changes by −9.21% when squeezed and by +9.62% when stretched, so d ln m/d ln V is 4.71."]}, "run_times": {"this_property": ["r²SCAN relaxation in a fixed cell, 5 runs (36 atoms, 250 k-points, spin-polarised): from 33 s (2 steps) to 78 s (4 steps) on 16 vCPUs (AMD EPYC), summing to 4.4 min."]}}